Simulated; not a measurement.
{"formula": "Mg4CdS5", "space_group": "I-4m2", "property": "refractive index and optical absorption", "method": {"name": "r²SCAN by independent particles, moved to HSE06's gap, without excitons, local fields, phonons or spin–orbit coupling", "program": "dft", "known_error": "In our tests on 54 crystals with direct gaps over 1.2 eV, it missed the refractive index measured below the gap by 3% on average, while Abbe numbers were about a quarter too high, and absorption near the edge was often only half the measured."}, "notes": ["The onsets share the error of HSE06's gap. In our tests on 150 semiconductors to which it gave 1 to 4 eV, HSE06 missed the measured gap by 0.3 eV on average, and was up to about 1 eV too narrow in ionic ones.", "The remaining notes are on the crystal's structure and ground state.", "The gap in r²SCAN is typically 20 to 30% too narrow, by our tests."], "structure": {"cell": {"a": 4.037, "c": 28.479}, "sites": [["Mg", "4e", 0, 0, 0.2009], ["Mg", "4e", 0, 0, 0.3974], ["Cd", "2a", 0, 0, 0], ["S", "2c", 0, 0.5, 0.25], ["S", "4f", 0, 0.5, 0.054], ["S", "4f", 0, 0.5, 0.6517]], "relaxed_in": "r²SCAN", "starting_structure": "a calculated one, made by putting other elements into a structure from the Materials Project or the Crystallography Open Database and relaxing it with the learned potential PET-OMat"}, "values": {"refractive_index_at_long_wavelengths": 2.03, "electronic_permittivity": 4.11, "refractive_index_at_589_nm": 2.09, "refractive_index_at_589_nm_by_polarisation": {"across c": 2.09, "along c": 2.1}, "birefringence_at_long_wavelengths": 0.006, "birefringence_at_589_nm": 0.006, "abbe_number": 21, "onset_of_direct_absorption_at_1_per_μm_eV": 3.77, "onset_above_band_gap_eV": 0.03, "onset_of_direct_absorption_at_10_per_μm_eV": 4.61, "direct_absorption_at_589_nm_per_μm": 0, "efficiency_of_an_ideal_solar_cell_0.5_μm_thick_by_direct_absorption_percent": 0.3}, "ground_state": {"method": "r²SCAN", "program": "dft", "energy_above_hull_meV_per_atom": 27, "magnetic_order": "none"}, "notes_on_the_results": {"notes": ["Every transition is moved up by 0.49 eV, which makes the least direct gap 3.74 eV, as in HSE06. That is also its band gap.", "The transition across r²SCAN's least direct gap, at Γ, is allowed: its Kane energy 2|p|²/m is 5.6 eV, as a mean over polarisations (8.3 across c and 0.00 along c). That is summed over the 2 transitions within about 0.03 eV of the lowest.", "Some polarisation reaches 1 per μm at 3.75 eV, and at 3.92 eV all of them do, a spread of 0.17 eV. By axis, it is first reached at 3.75 eV across c and 3.92 eV along c.", "Up to 11 eV, the mean ε₂, smoothed, has peaks of 8.6 at 7.2 eV and 8.6 at 8.5 eV.", "The remaining notes are on the crystal's structure and ground state.", "Another structure of this formula, one from Alexandria in space group P3m1, lies 5 meV per atom below the crystal."]}, "run_times": {"this_property": ["HSE06 single point (10 atoms, 25 k-points): 9 s on 16 vCPUs (AMD EPYC).", "r²SCAN single point with independent-particle optics, 2 runs (10 atoms, 81 k-points): 15 s (1 k-point for the optics, 20 empty bands) and 93 s (44 empty bands) on 4 vCPUs (Intel Xeon).", "Together these used 9.6 vCPU-minutes."]}}